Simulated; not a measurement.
{"film": "amorphous In–Ga–Zn oxide (In:Ga:Zn = 1:1:2)", "defect": "one H in an oxygen vacancy", "method": "Plane-wave PAW DFT in VASP 6.6.1, with the potentials In_d, Ga_d_GW, Zn, O and H, at 450 eV, in a periodic amorphous cell of about 72 metal atoms, made self-consistent at the one k-point (¼, ¼, ¼). Each run begins with a rough one in PBEsol, which in a charged cell gives a BRMIX warning, as it starts from neutral atoms. Every run is a single point at a structure that r²SCAN relaxed in our DFT code, in a cell that a learned potential had quenched. A defect's structure is a minimum from a search about one site. It needn't be the lowest there, nor its charge the stable one. The cell has one defect for about 100 O, and a uniform background cancels any charge. Its O are matched to the perfect film's by the least movement, which also names any vacant site, and a distance from the defect is from the nearest of that site and its H. r²SCAN and LAK are meta-GGAs, and HSE06 is a screened hybrid. A quadrupole coupling, as NMR sees it, is C_Q = eQV_zz/h, where V_zz is the largest principal value in size of the electric field gradient at the nucleus, with the atoms at rest and no spin. η is that tensor's asymmetry, from 0 to 1, and near 1 the sign of C_Q means little. Q is 2.85783 for ²H, −25.58 for ¹⁷O, 772 for ¹¹⁵In, 107 for ⁷¹Ga and 122 for ⁶⁷Zn, in mb (Pyykkö, Mol. Phys. 116, 1328, 2018), the last good to 8%. The cores are frozen, so their polarisation is left out. The atoms described are any H, any hydroxyl's O, the nearest metal to any H on metal and, where electrons are trapped, the nearby metal or pair of metals whose spheres gain most s electrons in r²SCAN. Beside an H, those must also match the metals that hold the electrons in our DFT code. If that leaves no O or no metal, the most changed one is added, which is that within 4 Å whose 1s level the defect moves most, up or down. In, Ga and Zn count as bonded to O within 2.65, 2.35 and 2.5 Å, and to H within 2.45, 2.2 and 2.25, and H to O within 1.3.", "film's_making": "The film is modelled by 8 cubic, periodic and stoichiometric cells of 162 atoms, with no surface and no hydrogen of their own. A learned potential cooled each from a melt, at 30 K/ps from 1,900 to 700 K, at no pressure. Most compositions were cooled more slowly, but those like this one then tend to crystallise. r²SCAN relaxed the cells to zero pressure, though a cube keeps a shear stress of about 1 GPa, and aged them: it put a vacancy (neutral, and +2) or a proton at each O, or a hydride beside each metal atom, relaxed, undid that and relaxed again, and kept any form that was over 0.04 eV lower with no O–O or metal–metal bond. A wider search can still find lower ones. A sputtered or ALD film isn't made so, and its structure may differ.", "known_errors": "Against PySCF's r²SCAN with all electrons in 11 small molecules, the gradients at In, Ga and Zn were on average 10 to 12% too small with the usual potentials, and 2 to 4% with semicore ones, which free the next s and p shells. With either they were about 4% too small at O, and 3% too large at H. In four cells of amorphous InGaZnO₄, semicore potentials raised In's by 10%, Ga's by 9% and Zn's by 4%. No value here is corrected for that. In five defects' cells with the usual potentials, a cutoff of 600 eV or four k-points moved an element's in r²SCAN by under 1% on average. No larger cell was tried, and no second code has repeated a film.", "lab_check": "Against seven measured couplings of Zn, Ga and O in crystalline oxides and hydroxides, r²SCAN's median miss was 20%, which misses our bar of 15%, LAK's 20% and HSE06's 18%. r²SCAN's were 20 to 26% too small at three Ga, 43% at the one Zn, and up to 17% too large at three O. With semicore potentials, which we tried afterwards, its median miss was 18%. We found none at In or H, or in a film.", "series": "Quadrupole couplings: single H atoms in oxygen vacancies in amorphous In–Ga–Zn oxide (In:Ga:Zn = 1:1:2)", "cell": {"name": "cell 4, site 85", "atoms_with_no_defect": "In18 Ga18 Zn36 O90", "side_Å": 12.73, "film's_density_g/cm³": 5.67}, "charge": "+1", "hydrogen_is": "H on metal", "metals_about_the_vacant_site_in_the_perfect_film": "GaZn2", "atoms_within_4_Å_of_the_defect_or_described_below,_by_their_numbers_in_this_cell,_xyz_in_Å": "the vacant site: 0.29 0.29 0.07; H 161: 0.00 0.00 0.00; Ga 20: -0.33 -0.79 1.43; Zn 39: -0.06 -0.59 -1.67; Zn 67: 2.70 0.93 0.28; O 86: 1.00 -2.04 1.62; O 154: -0.48 0.40 2.79; O 136: -2.11 -1.27 1.41; O 121: 1.77 -1.02 -2.10; O 146: -1.70 -1.54 -1.93; O 109: 2.28 2.40 1.41; O 74: -0.01 0.73 -3.16; Zn 70: -2.28 -2.32 -0.22; O 132: 2.79 2.08 -1.30; O 141: 3.67 -0.62 0.13; Zn 54: 0.79 3.69 0.88; O 96: -0.93 3.75 0.07", "nuclei": [{"nucleus": "²H of atom 161", "is": "an H on metal", "neighbours_(and_how_many_O_each_metal_has)": "Ga at 1.66 Å (3 O), Zn at 1.77 Å (3 O); nearest O at 2.79 and 2.84 Å", "C_Q_MHz": {"r²SCAN": 0.068, "LAK": 0.07, "HSE06": 0.07}, "η": {"r²SCAN": 0.27, "LAK": 0.27, "HSE06": 0.28}}, {"nucleus": "¹⁷O of atom 141", "is": "the most changed O within 4 Å", "neighbours_(and_how_many_O_each_metal_has)": "Zn at 1.83 Å (3 O), Ga at 1.85 Å (4 O), Zn at 1.95 Å (5 O)", "from_the_defect_Å": 3.5, "in_the_perfect_film": "Ga at 1.83 Å (4 O), Zn at 1.94 Å (4 O), Zn at 1.94 Å (5 O)", "moved_from_there_Å": 0.19, "in_the_perfect_film_in_r²SCAN": {"C_Q_MHz": 4.91, "η": 0.58}, "C_Q_MHz": {"r²SCAN": 4.58, "LAK": 4.28, "HSE06": 4.7}, "η": {"r²SCAN": 0.58, "LAK": 0.58, "HSE06": 0.6}}, {"nucleus": "⁷¹Ga of atom 20", "is": "the nearest metal to an H on metal", "neighbours": "O at 1.81, 1.84 and 1.85 Å; H at 1.66 Å; nearest metal Zn at 2.98 Å", "from_the_defect_Å": 1.66, "in_the_perfect_film": "O at 1.82, 1.82, 1.87 and 1.88 Å; nearest metal Zn at 3.02 Å", "moved_from_there_Å": 0.11, "in_the_perfect_film_in_r²SCAN": {"C_Q_MHz": -14.5, "η": 0.73}, "C_Q_MHz": {"r²SCAN": -12.1, "LAK": -12.0, "HSE06": -12.8}, "η": {"r²SCAN": 0.6, "LAK": 0.61, "HSE06": 0.62}}], "other_atoms_within_4_Å": {"columns": "the atom (and its neighbours), its distance from the defect in Å, C_Q in MHz in the perfect film in r²SCAN, the same here in r²SCAN, LAK and HSE06, and η here in r²SCAN", "rows": ["Zn 39 (3 O and 1 H, was 4 O) 1.77 22.5 -24.6 -24.8 -25.6 0.62", "Zn 67 (3 O, was 4 O) 2.50 18.5 47.1 47.8 48.1 0.63", "O 86 (InGa2) 2.79 6.09 5.95 5.60 6.16 0.65", "O 154 (Ga2Zn) 2.83 5.90 5.68 5.30 5.88 0.17", "O 136 (InGaZn2) 2.84 -2.92 -3.08 -2.92 -3.27 0.17", "O 121 (InGaZn2) 2.93 1.90 2.35 2.27 2.40 0.65", "O 146 (GaZn2) 2.99 4.86 4.93 4.57 5.14 0.66", "O 109 (InZn3) 3.20 -1.46 1.59 1.52 1.50 0.45", "O 74 (InGaZn2) 3.24 3.59 3.69 3.50 3.86 0.79", "Zn 70 (4 O) 3.26 -14.9 14.4 14.7 14.7 0.68", "O 132 (In2Zn2) 3.36 -1.85 2.29 2.25 2.29 0.25", "Zn 54 (4 O) 3.53 -24.6 24.4 24.8 25.0 0.94", "O 96 (InZn2) 3.67 2.82 2.50 2.22 2.66 0.73"]}, "run_times": ["r²SCAN ground state, with core levels and field gradients, in VASP, 2 runs (162 atoms): 636 to 663 s each on 16 vCPUs (AMD EPYC, Intel Xeon).", "LAK ground state, with core levels and field gradients, in VASP (162 atoms): 856 s on 16 vCPUs (AMD EPYC).", "HSE06 ground state, with core levels and field gradients, in VASP (162 atoms): 3,171 s on 16 vCPUs (AMD EPYC)."]}